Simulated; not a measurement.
{"formula": "Zr6Co2Rh", "space_group": "Immm", "property": "Bader charges", "method": {"name": "r²SCAN, with Bader's analysis of the density", "program": "our DFT code", "known_error": "In our tests on over 100 crystals, our DFT code's and VASP's mean charges of an element differed by 0.01 e in the median, and by about 0.3 e at most, in perchlorates, where our DFT code's match a calculation with all the electrons."}, "notes": ["Sites are numbered by element in the order of the structure's list, and are given only where an element's atoms differ by 0.05 e or more.", "A Bader charge is not an oxidation state: in a salt it's usually smaller, and in an alloy it also counts how the atoms share the space.", "Our own script averages the atoms' charges, and gives any maximum of the density on a bond between two like atoms of a non-metal or metalloid to those atoms.", "Electrons between the atoms, as in an electride, count as an atom's unless the density has a maximum there.", "The remaining notes are on the crystal's structure and ground state.", "r²SCAN puts the magnetic metals Cr, Fe and Co too low in energy beside many of their compounds, so one that has been made can seem unstable, most of all where that element is among its competing phases."], "structure": {"cell": {"a": 8.322, "b": 8.772, "c": 9.397}, "sites": [["Zr", "8l", 0, 0.2982, 0.2181], ["Zr", "8m", 0.2101, 0, 0.1706], ["Zr", "8n", 0.3047, 0.3161, 0], ["Co", "4g", 0, 0.1475, 0], ["Co", "4i", 0, 0, 0.363], ["Rh", "2b", 0, 0.5, 0.5], ["Rh", "2d", 0.5, 0, 0.5]], "relaxed_in": "r²SCAN", "starting_structure": "a calculated one from the Alexandria database"}, "values": {"mean_charges_e": {"Zr": 1.02, "Co": -1.88, "Rh": -2.37}, "charges_of_unlike_sites_e": {"Zr1": 0.87, "Zr2": 1.01, "Zr3": 1.19, "Co1": -1.73, "Co2": -2.03, "Rh1": -2.5, "Rh2": -2.24}, "mean_basin_volumes_Å3": {"Zr": 17.4, "Co": 19.3, "Rh": 28.5}}, "ground_state": {"method": "r²SCAN", "program": "our DFT code", "energy_above_hull_meV_per_atom": 48, "magnetic_order": "none"}, "run_times": {"this_property": ["Our DFT code, r²SCAN single point with Bader charges (18 atoms, 256 k-points): 30 s on 16 vCPUs (AMD EPYC)."]}}